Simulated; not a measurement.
{"formula": "Ca2AuZn2P3", "space_group": "P6_3/mmc", "property": "plasma frequency and Fermi velocity", "method": {"name": "r²SCAN", "program": "The DFT code and BoltzTraP2 26.3.1", "known_error": "In our tests on 28 metals, its plasma frequencies missed the measured ones by 13% in the median and were mostly too high, most of all in the magnets Fe and FeSn, at 1.7 and 2.6 times the measured."}, "notes": ["BoltzTraP2 interpolated the bands from 14160 irreducible k-points. The sums over the Fermi surface are at 300 K, without spin–orbit coupling. The plasma frequency is Drude's, unscreened. All electrons are taken to have one mean free path λ, which isn't calculated. Correlations that make electrons heavier are left out."], "caution": "Some of these results are doubtful; see the notes after them.", "structure": {"cell": {"a": 4.14, "c": 21.458}, "sites": [["Ca", "4e", 0, 0, 0.1556], ["Au", "2c", "1/3", "2/3", 0.25], ["Zn", "4f", "1/3", "2/3", 0.5422], ["P", "2d", "1/3", "2/3", 0.75], ["P", "4f", "1/3", "2/3", 0.0736]], "relaxed_in": "r²SCAN", "starting_structure": "a calculated one, made by putting other elements into a structure from the Materials Project or the Crystallography Open Database and relaxing it with the learned potential PET-OMat"}, "values": {"plasma_frequency_eV": 0.98, "rms_fermi_velocity_1e5_m_per_s": 3.32, "resistivity_times_mean_free_path_1e-16_ohm_m2": 200, "lowest_plasma_frequency_eV": 0.16, "highest_plasma_frequency_eV": 1.19, "resistivity_times_mean_free_path_along_best_axis_1e-16_ohm_m2": 136, "resistivity_times_mean_free_path_along_worst_axis_1e-16_ohm_m2": null}, "ground_state": {"method": "r²SCAN", "program": "dft", "energy_above_hull_meV_per_atom": 23, "magnetic_order": "none"}, "notes_on_the_results": {"notes": ["The plasma frequency is 1.19 eV in the ab plane and 0.16 along c, with a root mean square of 0.98. On their own k-mesh, these sums have 0.066 states per eV and atom at the Fermi level.", "The resistivity times λ is 136 × 10⁻¹⁶ Ω m² in the ab plane and 2800 along c, with a harmonic mean of 200. A product of over 999 isn't given as a value, since it is only rough, and the k-mesh's noise can make it far too low.", "These figures aren't quite converged: between the two densest k-meshes that were used, the lowest, the middle and the highest plasma frequency differ by 0.01, 0.04 and 0.04 eV, and their root mean square by 3%.", "A plasma frequency under 0.2 eV may be mostly the k-mesh's noise.", "In this method it has few carriers, whose number rests on a slight overlap of the bands, so these figures are only rough.", "The remaining notes are on the crystal's structure and ground state.", "The ground state's bands, in r²SCAN, touch or overlap only slightly, and that functional can close a real gap."]}, "run_times": {"this_property": ["r²SCAN single point with band energies, 31 runs (16 atoms, 200 k-points): from 12 s (bands at 32 k-points) to 75 s (bands at 1,287 k-points) on 16 vCPUs (AMD EPYC), summing to 23 min.", "BoltzTraP2, band interpolation and Boltzmann transport, 6 runs (16 atoms, 8 bands): from 3 s (32 irreducible k-points) to 59 s (2,541 irreducible k-points) on 4 vCPUs (Intel Xeon), summing to 82 s.", "BoltzTraP2, band interpolation and Boltzmann transport, 2 runs (16 atoms, 8 bands): 7.6 min (7,210 irreducible k-points) and 30 min (14,160 irreducible k-points) on 32 vCPUs (AMD EPYC).", "Together these used 26 vCPU-hours."]}}